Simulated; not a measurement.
{"formula": "KThBr5", "space_group": "Cmcm", "property": "refractive index and optical absorption", "method": {"name": "r²SCAN+rVV10 by independent particles, moved to HSE06's gap, without excitons, local fields, phonons or spin–orbit coupling", "program": "dft", "known_error": "In our tests on 54 crystals with direct gaps over 1.2 eV, it missed the refractive index measured below the gap by 3% on average, while Abbe numbers were about a quarter too high, and absorption near the edge was often only half the measured."}, "notes": ["The onsets rest on HSE06's gap, which is too narrow in such halides, and leave out excitons, which lower a real edge and so take back part of that error. In our tests on five, that gap lay from 1.5 eV under the measured edge of absorption to 0.3 above it.", "Coordinates of k are in the reciprocal axes of the conventional cell.", "The remaining notes are on the crystal's structure and ground state.", "The gap of a halide in r²SCAN+rVV10 is typically 25 to 35% too narrow, by our tests."], "caution": "The crystal's structure or ground state is in some doubt; see the notes after the results.", "structure": {"cell": {"a": 11.845, "b": 9.135, "c": 9.174}, "sites": [["K", "4a", 0, 0, 0], ["Th", "4c", 0, 0.4405, 0.25], ["Br", "4c", 0, 0.7567, 0.25], ["Br", "8e", 0.3478, 0, 0], ["Br", "8g", 0.15, 0.1976, 0.25]], "relaxed_in": "r²SCAN+rVV10", "starting_structure": "a calculated one from the Alexandria database"}, "values": {"refractive_index_at_long_wavelengths": 1.85, "electronic_permittivity": 3.43, "refractive_index_at_589_nm": 1.9, "refractive_index_at_589_nm_by_polarisation": {"along a": 1.87, "along b": 1.93, "along c": 1.89}, "birefringence_at_long_wavelengths": 0.051, "birefringence_at_589_nm": 0.057, "abbe_number": 26, "onset_of_direct_absorption_at_1_per_μm_eV": 4.6, "onset_above_band_gap_eV": 0.11, "onset_of_direct_absorption_at_10_per_μm_eV": 4.85, "direct_absorption_at_589_nm_per_μm": 0, "efficiency_of_an_ideal_solar_cell_0.5_μm_thick_by_direct_absorption_percent": 0.0}, "ground_state": {"method": "r²SCAN+rVV10", "program": "dft", "energy_above_hull_meV_per_atom": 61, "magnetic_order": "none"}, "notes_on_the_results": {"notes": ["Every transition is moved up by 0.93 eV, which makes the least direct gap 4.53 eV, as in HSE06. The band gap in HSE06 is 4.49 eV, and without phonons nothing is absorbed between the two.", "The transition across r²SCAN+rVV10's least direct gap, at a point near k = (0, 0, 0.21), is forbidden or nearly so: its Kane energy 2|p|²/m is under 0.01 eV. The first transition at that point whose mean Kane energy is 1 eV or more lies 1.75 eV higher.", "Some polarisation reaches 1 per μm at 4.56 eV, and at 4.73 eV all of them do, a spread of 0.17 eV. By axis, it is first reached at 4.56 eV along a, 4.73 eV along b and 4.72 eV along c. In between, the strongest absorption falls back to 1.9 per μm, at 4.72 eV.", "Up to 12 eV, the mean ε₂, smoothed by 0.1 eV, has peaks of 2.7 at 5.7 eV, 4.6 at 8.5 eV and 4.5 at 9.7 eV.", "The remaining notes are on the crystal's structure and ground state.", "The crystal's strongest bonds, judged by their lengths, formed layers before its relaxation, and now form a three-dimensional network."]}, "run_times": {"this_property": ["HSE06 single point with band energies (14 atoms, 16 k-points, bands at 5 k-points): 17 s on 16 vCPUs (Intel Xeon).", "r²SCAN+rVV10 single point with independent-particle optics (14 atoms, 36 k-points, 18-point k-mesh for the optics, 165 bands, k·p interpolation between the k-points): 2.5 min on 4 vCPUs (Intel Xeon).", "r²SCAN+rVV10 single point with independent-particle optics (14 atoms, 36 k-points, 1 k-point for the optics, 64 empty bands): 53 s on 4 vCPUs (Intel Xeon).", "Together these used 18 vCPU-minutes."]}}